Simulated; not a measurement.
{"formula": "K2PbNpO6", "space_group": "Fm-3m", "property": "refractive index and optical absorption", "method": {"name": "r²SCAN by independent particles, moved to HSE06's gap, without excitons, local fields, phonons or spin–orbit coupling", "program": "dft", "known_error": "We have no test on magnets, and in our tests on 54 other crystals with direct gaps over 1.2 eV, it missed the refractive index measured below the gap by 3% on average."}, "notes": ["Spin–orbit coupling, which is left out, splits a partly filled f shell, and may change the gap and this spectrum markedly.", "The onsets share the error of HSE06's gap. We have no test on such magnets, and in our tests on four magnetic dioxides of actinides HSE06 missed the measured gap by 0.3 eV on average.", "The remaining notes are on the crystal's structure and ground state.", "A partly filled 5f shell has several states in r²SCAN, and a calculation can end in one that is up to 0.1 eV per atom above the lowest, with another gap and another ranking of the magnetic orders.", "The ground state's moments on neptunium are the spins alone, without the orbital moments that spin–orbit coupling brings. The real moments on neptunium, and their order, may be quite different, or they may vanish.", "r²SCAN puts the filled 5f levels of neptunium too high and the empty ones too low, so the real gap may be much wider than r²SCAN's, as it was by 1.5 to 2 eV in our tests of three dioxides.", "With spin–orbit coupling a gap in r²SCAN is usually too narrow, so it needn't be nearer the real one than the gap without.", "r²SCAN can choose the wrong magnetic order, or give one to a crystal that really has none."], "caution": "Some of these results are doubtful; see the notes after them.", "structure": {"cell": {"a": 8.445}, "sites": [["K", "8c", 0.25, 0.25, 0.25], ["Pb", "4a", 0, 0, 0], ["Np", "4b", 0.5, 0.5, 0.5], ["O", "24e", 0.2569, 0, 0]], "relaxed_in": "r²SCAN", "starting_structure": "a calculated one from the Alexandria database"}, "values": {"refractive_index_at_long_wavelengths": 2.18, "electronic_permittivity": 4.74, "refractive_index_at_589_nm": 2.29, "abbe_number": null, "onset_of_direct_absorption_at_1_per_μm_eV": 3.19, "onset_above_band_gap_eV": 0.57, "onset_of_direct_absorption_at_10_per_μm_eV": 3.55, "direct_absorption_at_589_nm_per_μm": 0, "efficiency_of_an_ideal_solar_cell_0.5_μm_thick_by_direct_absorption_percent": 2.6}, "ground_state": {"method": "r²SCAN", "program": "dft", "energy_above_hull_meV_per_atom": 4, "magnetic_order": "antiferromagnetic"}, "notes_on_the_results": {"notes": ["Every transition is moved up by 1.24 eV, which makes the least direct gap 2.62 eV, as in HSE06. That is also its band gap.", "The transition across r²SCAN's least direct gap is forbidden or nearly so: its Kane energy 2|p|²/m is under 0.01 eV. The first transition at that point whose mean Kane energy is 1 eV or more lies 2.94 eV higher.", "Direct absorption that is under 1 per μm, but can still matter in a thick piece, begins at the least direct gap of 2.62 eV.", "Some polarisation reaches 1 per μm at 3.13 eV, and at 3.27 eV all of them do, a spread of 0.14 eV.", "Up to 10 eV, the mean ε₂, smoothed by 0.1 eV, has peaks of 5.4 at 4.3 eV, 5.2 at 4.7 eV, 6.9 at 5.7 eV and 7.0 at 6.7 eV.", "The mean index rises by 0.0952 from 656 to 486 nm, for an Abbe number of 13.5, which doesn't count, since the crystal absorbs at or near those wavelengths.", "Sunlight (AM1.5G) offers 4.8 mA/cm² above the band gap of 2.62 eV, of which a film 500 nm thick on a mirror, with no reflection at its front, absorbs 1.3. With only the radiative loss of a perfect absorber with that gap, a film's efficiency would be 2.6%.", "In a magnet one shift for all transitions is crude, and those within an ion's own shell, which colour many such crystals, are missing. Its magnetic order, with its orbitals, has less symmetry than the given structure, and so adds to any difference between polarisations. Domains, or warmth, would average that part out. With Pb and Np, spin–orbit coupling could lower the edge by anything from almost nothing to about 1.2 eV, and no value from this spectrum is corrected for that. If p, d or f levels of Pb and Np form a band edge, spin–orbit coupling mixes them, which can brighten a weak or forbidden transition, though not one that parity forbids, and can shrink the spread between polarisations. r²SCAN misplaces the f levels of Np, so the transitions from or to them are unreliable.", "The order of its spins splits polarisations that the given structure makes alike, so the spread of the onsets is unsure, and the birefringence may owe something to that order."]}, "run_times": {"this_property": ["HSE06 single point, 2 runs (20 atoms, 32 k-points, spin-polarised): 2.3 to 2.5 min each on 16 vCPUs (Intel Xeon).", "PBEsol+U single point, 2 runs (20 atoms, 8 k-points, spin-polarised): 12 s each on 4 vCPUs (Intel Xeon).", "PBEsol+U search for the lowest filling of the orbitals (20 atoms, 8 k-points, spin-polarised, light settings): 9 s on 4 vCPUs (Intel Xeon).", "r²SCAN single point with independent-particle optics, 2 runs (20 atoms, 216 k-points, spin-polarised): 63 s (1 k-point for the optics, 51 empty bands) and 7.1 min (88 empty bands, k·p interpolation between the k-points) on 16 vCPUs (Intel Xeon).", "Together these used 3.5 vCPU-hours."]}}